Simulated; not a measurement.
{"formula": "Mn3CrO8", "space_group": "P6_3mc", "property": "magnetic ground state among collinear orders", "method": {"name": "r²SCAN+U (U = 1.7 eV on Mn and 1 eV on Cr)", "program": "dft", "known_error": "On oxides and halides with a U in our tests, it told rightly whether a magnet has a net moment or is an antiferromagnet in 158 of 184, missed measured ordered moments by 0.3 μB on average, and gave an order to 10 of 11 that really have none. Its competing phases and elements may have used any of our builds. Put on one zero, their energies agreed within 0.13 meV per atom in nine of ten, but about one magnetic run in fifty ended in another state."}, "notes": ["The moments are spins alone, and a site's is that within a sphere whose radius is about 0.4 of its atom's shortest bond.", "A label such as O2 counts that element's sites, in the structure's order.", "In our tests on oxides, the gap in r²SCAN with a U missed measured ones by 0.5 eV on average, and was about as often too wide as too narrow."], "caution": "Some of these results are doubtful; see the notes after them.", "structure": {"cell": {"a": 5.674, "c": 8.724}, "sites": [["Mn", "6c", 0.168, 0.832, 0], ["Cr", "2b", "1/3", "2/3", 0.2797], ["O", "2a", 0, 0, 0.1059], ["O", "2b", "1/3", "2/3", 0.8894], ["O", "6c", 0.168, 0.832, 0.3889], ["O", "6c", 0.479, 0.521, 0.1268]], "relaxed_in": "r²SCAN+U (U = 1.7 eV on Mn and 1 eV on Cr)", "starting_structure": "a calculated one from the Materials Project"}, "values": {"magnetic_order": "ferromagnetic", "kind_of_order_is_decided_in_this_method": true, "net_moment_μB_per_formula_unit": 11.0, "magnetisation_T": 1.05, "site_moments_μB": {"Mn": 2.67, "Cr": 1.81, "O2": -0.03, "O3": -0.03, "O4": -0.08}, "list_of_orders": [{"order": "parallel spins", "energy_meV_per_magnetic_atom": 0}, {"order": "spins opposed in none of the Mn–Mn pairs at 2.81 Å, 2/3 at 2.86 Å, none of the Cr–Mn pairs at 2.93 Å and 2/3 at 3.43 Å", "energy_meV_per_magnetic_atom": 11.0}, {"order": "spins opposed in none of the Mn–Mn pairs at 2.81 Å, none at 2.86 Å, all of the Cr–Mn pairs at 2.93 Å and none at 3.43 Å", "energy_meV_per_magnetic_atom": 13.7}, {"order": "Cr opposed to Mn (spins opposed in none of the Mn–Mn pairs at 2.81 Å, none at 2.86 Å, all of the Cr–Mn pairs at 2.93 Å and all at 3.43 Å)", "energy_meV_per_magnetic_atom": 27}]}, "ground_state": {"method": "r²SCAN+U", "program": "dft", "energy_above_hull_meV_per_atom": 63}, "notes_on_the_results": {"notes": ["By their coarse meshes of k-points, the list's energies can be several meV off.", "This is the lowest state found from 11 collinear starts. The list's distances and energies, per Mn or Cr atom, are from rougher runs with fewer k-points, on the structure relaxed from parallel spins. With the two compared states relaxed and with the full k-points, the best other state lies 10.0 meV per Mn or Cr atom higher. The list leaves out further states, from +15.2 up.", "The electrons with a U may settle in several states, and this is the lowest that a search found in this cell."]}}